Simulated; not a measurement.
{"formula": "NbIrGa", "space_group": "P-6m2", "property": "electric field gradients and quadrupole couplings", "method": {"name": "r²SCAN", "program": "dft", "known_error": "These runs use's own PAW data, which differ from the ground state's."}, "notes": ["The gradients are for atoms at rest. Vzz is the tensor's principal value of largest size. A coupling is the size of eQVzz/h, for the isotope's tabulated quadrupole moment Q (Stone, IAEA, INDC(NDS)-0833, 2021).", "Spin–orbit coupling is left out, which can move the gradients at and beside Ir. In our tests it moved some heavy elements' by next to nothing, and Bi's in Bi₂Se₃ by over half."], "caution": "Some of these results are doubtful; see the notes after them.", "structure": {"cell": {"a": 4.326, "c": 2.854}, "sites": [["Nb", "1a", 0, 0, 0], ["Ir", "1d", "1/3", "2/3", 0.5], ["Ga", "1f", "2/3", "1/3", 0.5]], "relaxed_in": "r²SCAN", "starting_structure": "a calculated one from the Alexandria database"}, "values": {"sites": {"Nb": {"Vzz_1e21_V_per_m2": -8.71, "asymmetry": 0.0, "isotope": "93Nb", "quadrupole_coupling_size_MHz": 67.4, "highest_NQR_line_MHz": 11.2}, "Ir": {"Vzz_1e21_V_per_m2": 11.8, "asymmetry": 0.0, "Vzz_axis": "along c", "isotope": "191Ir", "quadrupole_coupling_size_MHz": 233, "highest_NQR_line_MHz": 117}, "Ga": {"Vzz_1e21_V_per_m2": 14.0, "asymmetry": 0.0, "isotope": "69Ga", "quadrupole_coupling_size_MHz": 57.7, "highest_NQR_line_MHz": 28.9}}}, "ground_state": {"method": "r²SCAN", "program": "dft", "energy_above_hull_meV_per_atom": 16, "magnetic_order": "none"}, "notes_on_the_results": {"notes": ["By Löwdin's projections in the DFT code, Ir's d orbitals hold 7.93 electrons, and dxy + dx²−y² − (dxz + dyz)/2 − dz² is +0.05, with z along the axis of Vzz. These counts move charge from anions to cations, so they compare only between sites with like neighbours, and to about 0.03 electron. A positive imbalance makes Vzz more positive, but uneven p orbitals, which aren't counted, often outweigh it.", "The gradient at Ir is less sure than the known error says.", "At Nb and Ga, a coarser mesh of k-points may change the gradient by up to a quarter, or by 0.04 × 10²¹ V/m² where it is small.", "The remaining notes are on the crystal's structure and ground state.", "The crystal lies 16 meV per atom above another structure of this formula, one from OQMD in space group P-62m."]}, "run_times": {"this_property": ["r²SCAN single point with electric field gradients (3 atoms, 26,364 k-points): 92 s on 4 vCPUs (Intel Xeon).", "r²SCAN single point with electric field gradients on a coarser k-mesh as a check (3 atoms, 10,469 k-points): 29 s on 4 vCPUs (Intel Xeon).", "r²SCAN single point (3 atoms, 5,175 k-points): 14 s on 4 vCPUs (AMD EPYC).", "Together these used 9.0 vCPU-minutes."]}}